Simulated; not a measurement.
{"formula": "ScTe5", "space_group": "Cm", "property": "relaxed structure and formation energy", "method": {"name": "r²SCAN+rVV10", "program": "dft", "known_error": "On layered crystals in our tests, it missed measured formation enthalpies by 0.08 eV per atom and volumes by 1.9% on average. Its competing phases and elements may have used any of our builds. Put on one zero, their energies agreed within 0.13 meV per atom in nine of ten, but about one magnetic run in fifty ended in another state."}, "notes": ["A learned potential took the relaxation's first steps, and DFT finished it. No distortion of lower symmetry was looked for, except any that an order of spins or orbitals brings, so the crystal may be unstable against one.", "The values with spin–orbit coupling rest on a further run, with no atom moved. All the others leave it out.", "The hull is built from a list of measured and predicted phases of these elements, in the same method. Most of those were relaxed by a learned potential and then loosely by DFT, which in a few left the potential's cell as it was.", "In our tests the cohesive energies of 22 transition metals missed by 0.4 eV per atom on average, and a compound carries its elements' errors in proportion.", "The states at the Fermi level are averaged over about 0.1 eV.", "A label such as Te1 counts that element's sites, in the structure's order.", "The formation energy is relative to hcp Sc (ferromagnetic in r²SCAN+rVV10, unlike the real metal; the moments lower that metal by about 40 meV per Sc atom) and trigonal Te."], "structure": {"cell": {"a": 11.163, "b": 3.827, "c": 8.645, "beta": 100.34}, "sites": [["Sc", "2a", 0, 0, 0], ["Te", "2a", 0.1186, 0, 0.7077], ["Te", "2a", 0.3823, 0, 0.7503], ["Te", "2a", 0.4609, 0, 0.26], ["Te", "2a", 0.7055, 0, 0.3718], ["Te", "2a", 0.7103, 0, 0.0461]], "relaxed_in": "r²SCAN+rVV10", "before_relaxation": {"source": "a calculated one from the Alexandria database", "space_group": "Cm", "cell": {"a": 11.266, "b": 3.85, "c": 8.716, "beta": 98.94}, "sites": [["Sc", "2a", 0, 0, 0], ["Te", "2a", 0.125, 0, 0.7125], ["Te", "2a", 0.3904, 0, 0.7503], ["Te", "2a", 0.4517, 0, 0.2538], ["Te", "2a", 0.6939, 0, 0.3702], ["Te", "2a", 0.7077, 0, 0.0435]]}}, "values": {"formation_energy_eV_per_atom": -0.5, "energy_above_hull_meV_per_atom": 100, "cohesive_energy_eV_per_atom": 3.29, "band_gap_eV": 0.0, "states_at_fermi_level_per_eV_per_atom": 0.24, "unenhanced_sommerfeld_coefficient_mJ_per_K2_per_mol_of_atoms": 0.56, "density_g_per_cm3": 6.24, "volume_Å3_per_atom": 30.28, "magnetic_order": "none", "formation_energy_with_spin_orbit_eV_per_atom": -0.499, "band_gap_with_spin_orbit_eV": 0.0, "states_at_fermi_level_with_spin_orbit_per_eV_per_atom": 0.25, "dimensions_of_bonding": 2, "is_polar": true, "nearest_neighbours_Å": {"Te–Te": 2.73, "Sc–Te": 3.0}, "neighbours": {"Sc": "8 Te at 3.00 to 3.33 Å", "Te1": "3 Te (1 at 2.90 and 2 at 3.33 Å) and 1 Sc at 3.06 Å", "Te2": "3 Te (1 at 2.90 and 2 at 3.33 Å) and 2 Sc at 3.00 Å", "Te3": "1 Te at 2.73 Å and 2 Sc at 3.04 Å", "Te4": "2 Te at 2.73 and 2.83 Å (81° apart)", "Te5": "1 Te at 2.83 Å and 3 Sc (2 at 3.00 and 1 at 3.33 Å)"}, "shortest_distances_of_other_pairs_Å": {"Sc–Sc": 3.83}, "lowest_mixture_of_other_formulas": [{"formula": "Te", "share_of_atoms": 0.583}, {"formula": "Sc2Te3", "space_group": "Fddd", "share_of_atoms": 0.417, "formation_energy_eV_per_atom": -1.442, "structure_is_from": "the Materials Project"}], "energy_above_that_mixture_meV_per_atom": 100}, "notes_on_the_results": {"notes": ["Through its 8 Te, Sc shares faces with 2 Sc, and corners with 4 Sc.", "The strongest bonds, judged by their lengths, form layers, and the shortest contact between those is Te–Te at 3.75 Å.", "Another structure of this formula, one from Alexandria in space group Cmcm, lies 40 meV per atom below the crystal. That structure has a formation energy of −0.540 eV per atom and 33.6 Å³ per atom, and is listed with 12 atoms in its primitive cell. On its own mesh of k-points, that structure's gap is zero in r²SCAN+rVV10.", "No lower state came from starting with parallel spins."]}, "run_times": {"relaxation_and_ground_state": ["The learned potential PET-MAD, first guess at the structure, which DFT may not use (6 atoms): 14 s on 4 vCPUs (Intel Xeon).", "r²SCAN+rVV10 single point, 2 runs (6 atoms): 10 s (200 k-points, light settings) and 15 s (48 k-points, spin-polarised) on 4 vCPUs (AMD EPYC).", "r²SCAN+rVV10 single point, 2 runs (6 atoms, 200 k-points, spin-polarised, light settings): 8 to 9 s each on 16 vCPUs (AMD EPYC).", "r²SCAN+rVV10 relaxation, 2 runs (6 atoms): 19 s (200 k-points, 10 steps) and 37 s (588 k-points, 9 steps) on 16 vCPUs (AMD EPYC).", "r²SCAN+rVV10 single point with band energies (6 atoms, 240 k-points, bands at 353 k-points): 18 s on 16 vCPUs (AMD EPYC).", "r²SCAN+rVV10 single point with density of states (6 atoms, 128 k-points, 1,024-point k-mesh for the density of states): 9 s on 16 vCPUs (AMD EPYC).", "r²SCAN+rVV10+SOC single point with density of states (6 atoms, 128 k-points, 1,024-point k-mesh for the density of states): 43 s on 16 vCPUs (AMD EPYC).", "Together these used 41 vCPU-minutes."]}}